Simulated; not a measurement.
{"formula": "C11H11NO2", "space_group": "P2_1", "property": "electric field gradients and quadrupole couplings", "method": {"name": "r²SCAN+rVV10", "program": "dft", "known_error": "In our tests on 74 crystals, 83 quadrupole couplings of various elements lay typically 10% from the measured ones, and within 25% four times in five, though small ones can be far off."}, "notes": ["The gradients are for atoms at rest. Vzz is the tensor's principal value of largest size. A coupling is the size of eQVzz/h, for the isotope's tabulated quadrupole moment Q (Stone, IAEA, INDC(NDS)-0833, 2021). A site's number counts its element's sites in the structure's order.", "Our tests had no ²H, and no ¹⁴N in a molecule. Where water or a CH₃, NH₃ or NH₄ group turns, a measured coupling is an average, and can be far smaller.", "The remaining notes are on the crystal's structure and ground state.", "In a crystal of molecules, the gap in r²SCAN+rVV10 was typically 35 to 45% narrower than by G₀W₀ in our tests."], "caution": "Some of these results are doubtful; see the notes after them.", "values": {"sites": {"C1": {"Vzz_1e21_V_per_m2": 3.08, "asymmetry": 0.08}, "C2": {"Vzz_1e21_V_per_m2": 2.59, "asymmetry": 0.26}, "C3": {"Vzz_1e21_V_per_m2": 3.01, "asymmetry": 0.1}, "C4": {"Vzz_1e21_V_per_m2": 4.07, "asymmetry": 0.62}, "C5": {"Vzz_1e21_V_per_m2": 2.34, "asymmetry": 0.75}, "C6": {"Vzz_1e21_V_per_m2": 3.06, "asymmetry": 0.1}, "C7": {"Vzz_1e21_V_per_m2": 3.98, "asymmetry": 0.69}, "C8": {"Vzz_1e21_V_per_m2": -0.88, "asymmetry": 0.97}, "C9": {"Vzz_1e21_V_per_m2": 1.14, "asymmetry": 0.19}, "C10": {"Vzz_1e21_V_per_m2": -0.66, "asymmetry": 0.96}, "C11": {"Vzz_1e21_V_per_m2": 2.82, "asymmetry": 0.11}, "H1": {"Vzz_1e21_V_per_m2": 2.88, "asymmetry": 0.09, "isotope": "2H", "quadrupole_coupling_size_MHz": 0.199, "highest_NQR_line_MHz": 0.154}, "H2": {"Vzz_1e21_V_per_m2": 2.83, "asymmetry": 0.05, "isotope": "2H", "quadrupole_coupling_size_MHz": 0.196, "highest_NQR_line_MHz": 0.149}, "H3": {"Vzz_1e21_V_per_m2": 2.98, "asymmetry": 0.13, "isotope": "2H", "quadrupole_coupling_size_MHz": 0.206, "highest_NQR_line_MHz": 0.161}, "H4": {"Vzz_1e21_V_per_m2": 2.85, "asymmetry": 0.05, "isotope": "2H", "quadrupole_coupling_size_MHz": 0.197, "highest_NQR_line_MHz": 0.15}, "H5": {"Vzz_1e21_V_per_m2": 2.76, "asymmetry": 0.03, "isotope": "2H", "quadrupole_coupling_size_MHz": 0.191, "highest_NQR_line_MHz": 0.144}, "H6": {"Vzz_1e21_V_per_m2": 2.78, "asymmetry": 0.03, "isotope": "2H", "quadrupole_coupling_size_MHz": 0.192, "highest_NQR_line_MHz": 0.145}, "H7": {"Vzz_1e21_V_per_m2": 2.74, "asymmetry": 0.04, "isotope": "2H", "quadrupole_coupling_size_MHz": 0.19, "highest_NQR_line_MHz": 0.144}, "H8": {"Vzz_1e21_V_per_m2": 2.77, "asymmetry": 0.03, "isotope": "2H", "quadrupole_coupling_size_MHz": 0.191, "highest_NQR_line_MHz": 0.145}, "H9": {"Vzz_1e21_V_per_m2": 2.88, "asymmetry": 0.07, "isotope": "2H", "quadrupole_coupling_size_MHz": 0.199, "highest_NQR_line_MHz": 0.152}, "H10": {"Vzz_1e21_V_per_m2": 2.89, "asymmetry": 0.07, "isotope": "2H", "quadrupole_coupling_size_MHz": 0.2, "highest_NQR_line_MHz": 0.153}, "H11": {"Vzz_1e21_V_per_m2": 2.78, "asymmetry": 0.04, "isotope": "2H", "quadrupole_coupling_size_MHz": 0.192, "highest_NQR_line_MHz": 0.146}, "O1": {"Vzz_1e21_V_per_m2": -15.4, "asymmetry": 0.15, "isotope": "17O", "quadrupole_coupling_size_MHz": 9.53, "highest_NQR_line_MHz": 2.85}, "O2": {"Vzz_1e21_V_per_m2": -15.3, "asymmetry": 0.05, "isotope": "17O", "quadrupole_coupling_size_MHz": 9.47, "highest_NQR_line_MHz": 2.84}, "N": {"Vzz_1e21_V_per_m2": -4.68, "asymmetry": 0.2, "Vzz_axis": "at 90° to the line to its nearest atom, an H", "isotope": "14N", "quadrupole_coupling_size_MHz": 2.31, "highest_NQR_line_MHz": 1.85}}}, "structure": {"cell": {"a": 6.554, "b": 6.891, "c": 10, "beta": 103.51}, "sites": [["C", "2a", -0.003, 0, 0.4288], ["C", "2a", 0.0966, 0.0049, 0.5673], ["C", "2a", 0.1114, 0.0319, 0.3299], ["C", "2a", 0.1909, 0.9277, 0.91], ["C", "2a", 0.3116, 0.0424, 0.6104], ["C", "2a", 0.3249, 0.0717, 0.3716], ["C", "2a", 0.3316, 0.2029, 0.8359], ["C", "2a", 0.3439, 0.8544, 0.8308], ["C", "2a", 0.3444, 0.5517, 0.2054], ["C", "2a", 0.4174, 0.035, 0.7637], ["C", "2a", 0.424, 0.0791, 0.5108], ["H", "2a", 0.0043, 0.9762, 0.6423], ["H", "2a", 0.0348, 0.0255, 0.2213], ["H", "2a", 0.1067, 0.2107, 0.9583], ["H", "2a", 0.1693, 0.4679, 0.602], ["H", "2a", 0.2701, 0.7428, 0.7584], ["H", "2a", 0.2796, 0.4332, 0.255], ["H", "2a", 0.2792, 0.5426, 0.0948], ["H", "2a", 0.2963, 0.6902, 0.2411], ["H", "2a", 0.4166, 0.0918, 0.2954], ["H", "2a", 0.4096, 0.6104, 0.4595], ["H", "2a", 0.4736, 0.7855, 0.9039], ["O", "2a", 0.0804, 0.8315, 0.9668], ["O", "2a", 0.3743, 0.3737, 0.8328], ["N", "2a", 0.1963, 0.127, 0.9096]], "relaxed_in": "r²SCAN+rVV10", "starting_structure": "a measured one from the Crystallography Open Database"}, "ground_state": {"method": "r²SCAN+rVV10", "program": "dft", "energy_above_hull_meV_per_atom": 147, "magnetic_order": "none"}, "notes_on_the_results": {"notes": ["By Löwdin's projections, N's p orbital along the axis of Vzz holds 1.53 electrons, and the two across it 1.26 each on average. These counts move charge from anions to cations, so they compare only between sites with like neighbours, and to about 0.03 electron. In our tests such counts followed large changes of a gradient, but not always those of about 10%.", "Where the asymmetry is near 1, Vzz's sign and axis say little."]}, "run_times": {"this_property": ["r²SCAN+rVV10 single point with electric field gradients (50 atoms, 90 k-points): 21 s on 16 vCPUs (AMD EPYC).", "r²SCAN+rVV10 single point (50 atoms, 90 k-points): 29 s on 16 vCPUs (AMD EPYC).", "Together these used 13 vCPU-minutes."]}}